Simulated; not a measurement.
{"formula": "AgAlSiSe4", "space_group": "I-4", "property": "point defect", "of": {"defect": "Al vacancy"}, "method": {"name": "r²SCAN+rVV10 supercell at one k-point, searched from several starting structures in PBEsol, corrected for its size, and set against HSE06's band edges", "program": "VASP 6.6.1, with our DFT code for the band edges and the permittivity, and pydefect 0.10.1 for the correction", "known_error": "This sort of defect wasn't checked systematically, but donors' levels deeper than 0.1 eV were 0.4 eV from measured ones on average, and anion vacancies' 0.6 eV, and localised holes were up to 0.8 eV too deep; formation energies were 0.5 eV off for Schottky and Frenkel pairs, nearly all in halides, and a like calculation of neutral oxygen vacancies was 0.8 eV off."}, "notes": ["Charges from +3 to −3 were calculated, in a supercell of 56 atoms whose images lie 11.5 Å apart. There, at one mean-value k-point, away from Γ, VASP relaxed 43 defect structures with PBEsol, and then, with r²SCAN+rVV10, the best at each charge that the defect held. A relaxation stops, often at its first step in the second functional, once it is predicted to gain under 4 meV more in the first or 8 meV in the second, and that gain is counted. One that runs out of steps may have up to 50 meV left. The size correction (after Kumagai and Oba) uses a static permittivity of 8.5 to 8.7 by axis.", "The remaining notes are on the crystal's structure and ground state.", "r²SCAN+rVV10 puts Cu's and Ag's filled d levels too high, so such a compound's gap is typically 0.6 to 1.1 eV too narrow, and can close."], "caution": "Some of these results are doubtful; see the notes after them.", "structure": {"cell": {"a": 5.766, "c": 10.184}, "sites": [["Ag", "2a", 0, 0, 0], ["Al", "2c", 0, 0.5, 0.25], ["Si", "2b", 0, 0, 0.5], ["Se", "8g", 0.2166, 0.2304, 0.6354]], "relaxed_in": "r²SCAN+rVV10", "starting_structure": "a guess, made by putting other elements into a structure that a learned potential had relaxed, and scaling its cell"}, "values": {"host_band_gap_eV": 2.94, "stable_charges": [2, 1, -1, -2, -3], "further_charges_may_be_stable": true, "transition_levels": [{"charges": "+2/+1", "above_valence_band_eV": 0.3, "below_conduction_band_eV": 2.64}, {"charges": "+1/-1", "above_valence_band_eV": 0.43, "below_conduction_band_eV": 2.5}, {"charges": "-1/-2", "above_valence_band_eV": null, "below_conduction_band_eV": null}, {"charges": "-2/-3", "above_valence_band_eV": 1.75, "below_conduction_band_eV": 1.19, "kind": "hole localised at the defect"}], "formation_energy_with_fermi_level_at_valence_band_top_eV": {"+3": 1.86, "+2": 1.67, "+1": 1.96, "0": 2.44, "-1": 2.83, "-2": 4.25, "-3": 5.99}, "formation_energy_with_fermi_level_in_mid_gap_eV": 1.31, "growth_for_these_energies": {"favours_the_defect": "most", "chemical_potentials_from_elements_at_0_K_eV": {"Al": -2.6}, "in_equilibrium_with": ["solid SiSe₂ (structure by analogy)", "solid AgSe₂ (structure by analogy)"]}, "opposite_growth": {"chemical_potentials_from_elements_at_0_K_eV": {"Al": -1.34}, "in_equilibrium_with": ["elemental Ag", "solid Al₂Se₃ from the Materials Project", "solid AlSiSe₃ (structure by analogy)"], "adds_to_formation_energy_eV": 1.26}, "unpaired_electrons": {"+2": 1, "+1": 0, "-1": 0, "-2": 1, "-3": 0}, "capture_of_a_carrier": {"charge_before": -2, "captures": "electron", "zero_phonon_line_eV": 1.19, "relaxation_energy_eV": 0.55, "mean_phonon_energy_meV": 30, "huang_rhys_factor": null, "classical_barrier_to_nonradiative_capture_eV": 0.18, "emission_peak_if_radiative_eV": 0.64, "emission_width_at_300_K_eV": 0.42}}, "ground_state": {"method": "r²SCAN+rVV10", "program": "our DFT code", "energy_above_hull_meV_per_atom": 0, "magnetic_order": "none"}, "notes_on_the_results": {"notes": ["Aligned by the mean electrostatic potential, HSE06's valence-band top lies 0.40 eV below r²SCAN+rVV10's, and its conduction-band bottom 0.19 eV above r²SCAN+rVV10's, whose gap is 2.34 eV with the supercell's settings. Unless it is said below, a deep level stays put while those edges move, so its depth changes by that edge's shift.", "The level (+1/−1) takes more than one electron at once, but there the charge 0 lies 0.05 eV higher, so near that a negative U isn't shown. The level (−1/−2) isn't settled, since if the localised hole comes out too deep, it comes out too near the valence band. The crossing (−1/−3) doesn't depend on that, and lies 1.58 eV above the valence-band top. At the level (−2/−3) the hole is localised on a pair of Se that were 4.13 Å apart. Its energy is taken from the orbital that it empties, in the distorted cell with that orbital filled, since r²SCAN would spread it out, and moves with the valence-band top from r²SCAN to HSE06.", "At a charge of −3, its 4 nearest Se (at first 2.41 Å away) move about 0.1 Å inwards. At a charge of −1, its 4 nearest Se (at first 2.41 Å away) move by up to 0.1 Å outwards and 0.7 Å inwards, and two Se have formed a bond of 2.44 Å. At a charge of +1, one Se atom nearby moves 2.9 Å, into the empty site, and then has 3 Se at 2.51 to 2.76 Å. At a charge of +2, with one unpaired electron and 79% of the atoms' spin on four Se, one Se atom nearby moves 2.6 Å, into the empty site, and then has 3 Se at 2.49 to 2.63 Å. At a charge of −2 the defect has the localised hole. It is shared by two Se, which close from 4.13 to 3.23 Å and hold 39% of its orbital each.", "At a charge of +3 it or the atoms near it can rearrange, but the best such structure that was found misses being stable by 0.20 eV where it comes nearest: one Se atom nearby moves 2.3 Å, into the empty site, and then has 3 Se at 2.43 to 2.46 Å.", "At a charge of −2 the defect can capture an electron from the conduction-band bottom, which frees 1.19 eV. The atoms then move, by 7.0 amu^½ Å in mass-weighted distance, and give 0.55 eV to phonons, so the emission peaks at 0.64 eV. Of that relaxation, 0.07 eV is the correction for the cell's size, mostly for the ions' polarisation beyond it. The motion and its forces are only those within the cell. By the forces that set off that motion, the phonons' mean energy is 30 meV, and so the Huang–Rhys factor is 19. That makes the band 0.30 eV wide at half its height in the cold, and 0.42 eV at 300 K. The two states' parabolas cross 0.18 eV up, which is the classical barrier to capture without light. Any error in HSE06's gap passes into these energies. Stiff modes rule the phonons' mean energy, and far softer ones the atoms' motion, so that Huang–Rhys factor can't be trusted. In our tests in GaN, this method's emission peaks were 0.15 to 0.9 eV too low.", "At a charge of −1 or above, the vacancy's holes can bond the anions around it in many ways. So further starting structures brought those anions together, or moved one towards the empty site. The most promising new structures, if any, were also relaxed in r²SCAN+rVV10, and count where it finds them clearly lower. A still lower one isn't ruled out. That near the valence-band top, and at so high a charge, (+2/+1) may not lie in the gap at all, given the error of the correction for the cell's size.", "With the Fermi level at the valence-band top, Si on Al's site and a distant vacancy of Si together cost 1.0 eV less, so there this vacancy may turn into such a pair.", "These numbers aren't settled, and are only for information. Counted from the valence-band top, the runs put the level (−1/−2) at 1.42 eV.", "With the Fermi level less than 0.94 eV below the conduction-band bottom its energy is below zero, so it would form until it had pushed the Fermi level back.", "The size correction reaches 2.3 eV, so the energy at a charge of −3 is less sure. The level (+2/+1) lies inside r²SCAN's own valence band, and would leave the gap if it moved with that edge to HSE06's. The charge −2 is stable by only 0.17 eV, which is within this method's error, so it may not be stable at all. At a charge of +1 and +2 it has in effect become Se on Al's site beside a vacancy of Se. No barrier to that change was calculated, so a plain vacancy may persist, with other levels. Only the nearest neighbours are listed, so longer bonds may be left out. HSE06 often makes so wide a gap too narrow, by a few tenths of an eV or, in the widest, by over 2 eV, so levels may lie further from one edge or both than is given, and one just inside the true gap may be missed. The edges' error also passes into the formation energies of charged states, and of those with a shallow or localised carrier."]}, "run_times": {"this_property": ["Our DFT code, r²SCAN single point, 2 runs (7 atoms): 13 s (245 k-points) and 14 s (4×4×4 k-mesh) on 4 vCPUs (AMD EPYC).", "Our DFT code, r²SCAN single point with band energies, 2 runs (7 atoms, 4×4×4 k-mesh): 12 s (bands at 19 k-points) and 20 s (bands at 63 k-points) on 4 vCPUs (AMD EPYC).", "Our DFT code, HSE06 single point with band energies (7 atoms, 4×4×4 k-mesh, bands at 4 k-points): 25 s on 16 vCPUs (AMD EPYC).", "Our DFT code, r²SCAN single point with band energies (7 atoms, 5×5×5 k-mesh, bands at 4 k-points): 6 s on 4 vCPUs (AMD EPYC).", "Our DFT code, r²SCAN DFPT Γ-point phonons, permittivity and Born charges with their ground state (7 atoms, 5×5×5 k-mesh, further k-points of its own for the field's response): 29 s on 16 vCPUs (Intel Xeon).", "pydefect, finite-size charge corrections, 56 runs: 2 to 4 s each on 4 vCPUs (Intel Xeon), summing to 2.1 min.", "Its runs, timed or not, include those on the perfect crystal, and any on an element, but not those behind its hull of competing phases."]}}